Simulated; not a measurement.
{"formula": "WFeCo2", "space_group": "Fm-3m", "property": "optical response and colour of a metal", "method": {"name": "r²SCAN", "program": "dft", "known_error": "In our tests on 21 metals, its reflectance near 633 nm missed the measured one by 4 percentage points in the median, but by 19 to 28 in copper, TiN and AuAl₂, and in an earlier test by 38 in VN."}, "notes": ["The spectrum is that of independent particles, without local fields or spin–orbit coupling. The free electrons' damping isn't calculated, but taken as 0.1 eV. The transitions between bands are smeared by 0.1 eV, and their lifetimes, which would smooth peaks and dips, are left out.", "A reflectance is a flat surface's at normal incidence, and the colour is that of its mirror reflection in daylight. They and ε are means over polarisations. The film is free-standing and has that mean ε, and the sunlight is AM1.5G. The sphere is far smaller than the wavelength, and a value for a range is a mean over photon energy.", "These are the figures of the magnetic order that is given, and can change much with that order. The plasma energy and colour can be far off if the moments are false.", "The lowest plasmon is taken as the first energy at which ε₁ rises through zero with an ε₂ under 2, or under 5 if that zero is sharp. The strongest peak of energy loss can lie far higher. Over 8 eV ε₁ often grazes zero, so the plasmon can be many eV wide, and another zero could have counted. Its energy hasn't been tested against measurement.", "The remaining notes are on the crystal's structure and ground state.", "r²SCAN puts the magnetic metals Cr, Fe and Co too low in energy beside many of their compounds, so one that has been made can seem unstable, most of all where that element is among its competing phases.", "r²SCAN can give a metal moments that are too large, or that the real one lacks, and can choose the wrong order."], "caution": "The crystal's structure or ground state is in some doubt; see the notes after the results.", "values": {"unscreened_plasma_energy_of_free_electrons_eV": 4.32, "lowest_plasmon_eV": 17.7, "interband_onset_eV": null, "reflectance_percent": {"450 nm": 54, "550 nm": 54, "633 nm": 54, "650 nm": 53}, "permittivity_at_633_nm": {"ε1": 16, "ε2": 28}, "interband_ε2": {"0.5 eV": 24, "0.75 eV": 26, "1 eV": 18, "1.25 eV": 20, "1.5 eV": 23, "2 eV": 28, "3 eV": 25, "5 eV": 10}, "colour_CIELAB": {"L*": 78, "a*": 1, "b*": 0, "C*": 1}, "sunlight_absorbed_by_an_opaque_piece_percent": 46, "daylight_through_a_10_nm_film_percent": 16, "absorption_of_a_small_sphere_in_water_um2_per_um3": {"400 to 700 nm": 8.1, "700 to 1350 nm": 4.1}, "mean_interband_ε2_from_800_to_2500_nm": 22}, "structure": {"cell": {"a": 5.839}, "sites": [["W", "4a", 0, 0, 0], ["Fe", "4b", 0.5, 0.5, 0.5], ["Co", "8c", 0.25, 0.25, 0.25]], "relaxed_in": "r²SCAN", "starting_structure": "a calculated one from the Alexandria database"}, "ground_state": {"method": "r²SCAN", "program": "dft", "energy_above_hull_meV_per_atom": 202, "magnetic_order": "ferromagnetic"}, "notes_on_the_results": {"notes": ["The mean ε₁ first rises through zero at 0.89 eV, but with an ε₂ of 25 that is too damped to count as a plasmon. The lowest zero that is sharp, or has little loss, is the plasmon at 17.70 eV.", "Up to 8 eV, the mean ε₂ of the transitions between bands has local peaks of 26 at 0.7 eV, 29 at 2.0 eV and 28 at 4.0 eV. It is already over 1 at 0.3 eV, the lowest energy that is looked at, so no onset is given. A clear window, in which it stays under 1 just above the plasmon, is looked for only where the plasmon lies under 5 eV.", "Between 0.5 and 5 eV, a small sphere of it in water absorbs with its most prominent peak at 1.00 eV, where its cross-section for each volume is 4.5 μm² per μm³ and ε is 5.5 + 20i. By 5 eV that cross-section has risen further, to 46. The sphere's plasmon needs ε₁ near −3.5 and a small ε₂.", "The remaining notes are on the crystal's structure and ground state.", "The crystal's relaxation moved far from the starting structure.", "The crystal's relaxation began in space group I4/mmm with 4 atoms in the primitive cell, and ended within 0.03 Å of the higher symmetry of space group Fm-3m."]}, "run_times": {"this_property": ["r²SCAN single point with independent-particle optics (4 atoms, 16×16×16 k-mesh, 37 empty bands, k·p interpolation between the k-points, spin-polarised): 33 min on 4 vCPUs (Intel Xeon)."]}}